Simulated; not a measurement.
{"formula": "Ba2ErCu3O7", "space_group": "Pmmm", "property": "plasma frequency and Fermi velocity", "method": {"name": "r²SCAN", "program": "Our DFT code and BoltzTraP2 26.3.1", "known_error": "In our tests on 28 metals, its plasma frequencies missed the measured ones by 13% in the median and were mostly too high, most of all in the magnets Fe and FeSn, at 1.7 and 2.6 times the measured."}, "notes": ["BoltzTraP2 interpolated the bands from 296 irreducible k-points. The sums over the Fermi surface are at 300 K, without spin–orbit coupling. The plasma frequency is Drude's, unscreened. All electrons are taken to have one mean free path λ, which isn't calculated. Correlations that make electrons heavier are left out.", "These are the figures of the magnetic order that is given, and can change much with that order.", "The remaining notes are on the crystal's structure and ground state.", "Er is calculated as trivalent, with its 4f electrons held in the core, so their moment and levels are left out. Its PAW file is pslibrary's, regenerated with an added f projector that was set by agreement with VASP.", "Without a U, r²SCAN can turn an insulating oxide or halide with moments into a metal.", "r²SCAN can give a metal moments that are too large, or that the real one lacks, and can choose the wrong order."], "structure": {"cell": {"a": 3.806, "b": 3.858, "c": 11.615}, "sites": [["Ba", "2q", 0, 0, 0.3172], ["Er", "1a", 0, 0, 0], ["Cu", "1h", 0.5, 0.5, 0.5], ["Cu", "2t", 0.5, 0.5, 0.1434], ["O", "1d", 0.5, 0, 0.5], ["O", "2r", 0, 0.5, 0.1199], ["O", "2s", 0.5, 0, 0.1202], ["O", "2t", 0.5, 0.5, 0.3407]], "relaxed_in": "r²SCAN", "starting_structure": "a calculated one from the Materials Project"}, "values": {"plasma_frequency_eV": 2.19, "rms_fermi_velocity_1e5_m_per_s": 3.55, "resistivity_times_mean_free_path_1e-16_ohm_m2": 38.6, "lowest_plasma_frequency_eV": 0.64, "highest_plasma_frequency_eV": 3.26, "resistivity_times_mean_free_path_along_best_axis_1e-16_ohm_m2": 18.7, "resistivity_times_mean_free_path_along_worst_axis_1e-16_ohm_m2": 316}, "ground_state": {"method": "r²SCAN", "program": "our DFT code", "energy_above_hull_meV_per_atom": 12, "magnetic_order_without_4f_moments": "antiferromagnetic"}, "notes_on_the_results": {"notes": ["The plasma frequency is 3.26 eV along b, 1.83 along a and 0.64 along c, with a root mean square of 2.19. On their own k-mesh, these sums have 0.19 states per eV and atom at the Fermi level.", "The resistivity times λ is 18.7 × 10⁻¹⁶ Ω m² along b, 47.3 along a and 316 along c, with a harmonic mean of 38.6."]}, "run_times": {"this_property": ["Our DFT code, r²SCAN single point with band energies, 5 runs (26 atoms, 243 k-points, spin-polarised): from 45 s (bands at 50 k-points) to 1.9 min (bands at 320 k-points) on 16 vCPUs (AMD EPYC), summing to 6.7 min.", "BoltzTraP2, band interpolation and Boltzmann transport, 3 runs (26 atoms, 14 bands): from 5 s (50 irreducible k-points) to 5 s (296 irreducible k-points) on 4 vCPUs (AMD EPYC), summing to 15 s.", "Together these used 1.8 vCPU-hours."]}}